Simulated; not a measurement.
{"formula": "YCo4", "space_group": "I4/mmm", "property": "Bader charges", "method": {"name": "r²SCAN, with Bader's analysis of the density", "program": "our DFT code", "known_error": "In our tests on over 100 crystals, our DFT code's and VASP's mean charges of an element differed by 0.01 e in the median, and by about 0.3 e at most, in perchlorates, where our DFT code's match a calculation with all the electrons."}, "notes": ["Sites are numbered by element in the order of the structure's list, and are given only where an element's atoms differ by 0.05 e or more.", "A Bader charge is not an oxidation state: in a salt it's usually smaller, and in an alloy it also counts how the atoms share the space.", "Our own script averages the atoms' charges, and gives any maximum of the density on a bond between two like atoms of a non-metal or metalloid to those atoms.", "Electrons between the atoms, as in an electride, count as an atom's unless the density has a maximum there.", "The remaining notes are on the crystal's structure and ground state.", "r²SCAN puts the magnetic metals Cr, Fe and Co too low in energy beside many of their compounds, so one that has been made can seem unstable, most of all where that element is among its competing phases.", "r²SCAN can give a metal moments that are too large, or that the real one lacks, and can choose the wrong order."], "structure": {"cell": {"a": 3.95, "c": 9.491}, "sites": [["Y", "2a", 0, 0, 0], ["Co", "4d", 0, 0.5, 0.25], ["Co", "4e", 0, 0, 0.3761]], "relaxed_in": "r²SCAN", "starting_structure": "a calculated one from the Alexandria database"}, "values": {"mean_charges_e": {"Y": 1.73, "Co": -0.43}, "charges_of_unlike_sites_e": {"Co1": -0.3, "Co2": -0.56}, "mean_basin_volumes_Å3": {"Y": 14.5, "Co": 14.9}}, "ground_state": {"method": "r²SCAN", "program": "our DFT code", "energy_above_hull_meV_per_atom": 57, "magnetic_order": "ferromagnetic"}, "run_times": {"this_property": ["Our DFT code, r²SCAN single point with Bader charges (5 atoms, 1,200 k-points, spin-polarised): 49 s on 4 vCPUs (Intel Xeon)."]}}